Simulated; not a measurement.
{"formula": "Hf3Pt3Sb4", "space_group": "I-43d", "property": "Bader charges", "method": {"name": "r²SCAN, with Bader's analysis of the density", "program": "our DFT code", "known_error": "In our tests on over 100 crystals, our DFT code's and VASP's mean charges of an element differed by 0.01 e in the median, and by about 0.3 e at most, in perchlorates, where our DFT code's match a calculation with all the electrons."}, "notes": ["A Bader charge is not an oxidation state: in a salt it's usually smaller, and in an alloy it also counts how the atoms share the space.", "Our own script averages the atoms' charges, and gives any maximum of the density on a bond between two like atoms of a non-metal or metalloid to those atoms.", "The values leave out spin–orbit coupling."], "caution": "The crystal's structure or ground state is in some doubt; see the notes after the results.", "values": {"mean_charges_e": {"Hf": 1.81, "Pt": -1.63, "Sb": -0.13}, "mean_basin_volumes_Å3": {"Hf": 14.7, "Pt": 23.4, "Sb": 23.4}}, "structure": {"cell": {"a": 9.402}, "sites": [["Hf", "12a", 0.375, 0, 0.25], ["Pt", "12b", 0.875, 0, 0.25], ["Sb", "16c", 0.0915, 0.0915, 0.0915]], "relaxed_in": "r²SCAN", "starting_structure": "a calculated one from the Open Quantum Materials Database"}, "ground_state": {"method": "r²SCAN", "program": "our DFT code", "energy_above_hull_meV_per_atom": 100, "magnetic_order": "none"}, "notes_on_the_results": {"notes": ["The remaining notes are on the crystal's structure and ground state.", "Without spin–orbit coupling, a narrow gap in r²SCAN of a compound of Sb, Te, Hg or Tl can be too wide as well as too narrow."]}, "run_times": {"this_property": ["Our DFT code, r²SCAN single point with Bader charges (20 atoms, 5×5×5 k-mesh): 78 s on 4 vCPUs (Intel Xeon)."]}}